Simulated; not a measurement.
{"formula": "K2PuSbTe4", "space_group": "P2/m", "property": "band gap", "method": {"name": "HSE06, without phonons or spin–orbit coupling", "program": "dft", "known_error": "We have no test on such magnets, and in our tests on four magnetic dioxides of actinides HSE06 missed the measured gap by 0.3 eV on average."}, "notes": ["The least direct gap is taken within one spin.", "Spin–orbit coupling, which is left out, splits the 5f bands of plutonium, and may change this gap markedly.", "HSE06 with spin–orbit coupling isn't set up here for magnets.", "Coordinates of k are in the reciprocal axes of the conventional cell.", "The remaining notes are on the crystal's structure and ground state.", "A partly filled 5f shell has several states in r²SCAN, and a calculation can end in one that is up to 0.1 eV per atom above the lowest, with another gap and another ranking of the magnetic orders.", "The ground state's two gaps alone don't show whether spin–orbit coupling has inverted the bands.", "r²SCAN+rVV10 can choose the wrong magnetic order, or give one to a crystal that really has none."], "caution": "The crystal's structure or ground state is in some doubt; see the notes after the results.", "structure": {"cell": {"a": 7.903, "b": 4.508, "c": 8.481, "beta": 107.87}, "sites": [["K", "1a", 0, 0, 0], ["K", "1e", 0.5, 0.5, 0], ["Pu", "1f", 0, 0.5, 0.5], ["Sb", "1g", 0.5, 0, 0.5], ["Te", "2m", 0.2429, 0, 0.7116], ["Te", "2n", 0.2683, 0.5, 0.2888]], "relaxed_in": "r²SCAN+rVV10", "starting_structure": "a calculated one from the Alexandria database"}, "values": {"band_gap_eV": 1.57, "gap_type": "indirect", "valence_top_at": "zone-boundary point k = (0, 0.5, 0)", "conduction_bottom_at": "zone-boundary point k = (0.5, 0, 0)", "least_direct_gap_eV": 1.64, "least_direct_gap_at": "zone-boundary point k = (0.5, 0, 0)", "band_gap_with_spin_orbit_eV": null}, "ground_state": {"method": "r²SCAN+rVV10", "program": "dft", "energy_above_hull_meV_per_atom": 6, "band_gap_eV": 0.79, "band_gap_with_spin_orbit_eV": 0.48, "magnetic_order": "ferromagnetic", "kind_of_order_is_decided_in_this_method": false}, "notes_on_the_results": {"notes": ["Both edges belong to the majority spin.", "The remaining notes are on the crystal's structure and ground state.", "The ground state's moments on plutonium are the spins alone, without the orbital moments that spin–orbit coupling brings. The real moments on plutonium, and their order, may be quite different, or they may vanish.", "The magnetic order is undecided, since the lowest states are too close to rank with confidence.", "The gap depends on the order: in r²SCAN+rVV10 and on the same k-points, another state, with opposed spins and no net moment, has a gap that is 0.09 eV wider."]}, "run_times": {"this_property": ["HSE06 single point with band energies, 3 runs (8 atoms, 45 k-points, spin-polarised): from 3.9 min (bands at 1 k-point) to 14 min (bands at 9 k-points) on 16 vCPUs, summing to 27 min.", "PBEsol+U single point, 2 runs (8 atoms, 12 k-points, spin-polarised): 14 to 26 s each on 4 vCPUs (Intel Xeon).", "PBEsol+U search for the lowest filling of the orbitals (8 atoms, 12 k-points, spin-polarised, light settings): 2.0 min on 4 vCPUs (Intel Xeon).", "Together these used 7.3 vCPU-hours."]}}